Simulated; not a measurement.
{"series": "A molecule breaks one of a surface atom's bonds (the etchant: F₂; the proton's relay: none; the surface: Si(100)-(2×1), with one F on each dimer atom; the site: 1; the atom's end groups: F; the atom's bonds to the solid: 3; the strain, in %: 2; the kind of bond: one to the solid)", "what_changes": "the bond", "about": "These values are gathered from the members' own records, and the series may have further members that aren't given here. A pair of members is compared in the methods that have both. The methods disagree on it if two put it in opposite orders, each by more than any stated margin, and it's otherwise too close to tell if one is within that margin. Signs are counted likewise. A percentage is null where the mean size is within the margin. Agreement between methods doesn't show that they're right.", "quantities": [{"quantity": "the reaction energy, in eV", "methods_and_checks": ["Plane-wave PAW DFT on slabs in VASP 6.6.1, with no zero-point terms. A learned potential proposed the structures, r²SCAN+rVV10 converged them, and any other method is a single point on those. Where 17 saddles from the same search were set against experiments, mostly for small molecules on silicon and metals, r²SCAN+rVV10's energy from the gas was off by 0.38 eV on average (70% of their mean size), and too low in 16. Against seven measured activation energies of eliminations from silanes, halodisilanes and germanes in the gas, r²SCAN+rVV10 with zero-point terms was off by 0.18 eV on average (8%), and missed our mark on the changes between like reactions (0.28 eV off, or about 100% of their mean size). On those molecules ωB97M-V (7%) and CCSD(T) (5%) met our marks. The highest step of one atom's removal didn't predict the measured activation energies of eight whole etches of Si and SiO₂, and missed our mark. Three of those, all by halogens or their atoms, had a stage for which no path to a stable product was found, and the other five were off by 0.8 eV on average (about 80%). These checks, and any counts of repeated searches, are from calculations in our DFT code, another code. The quickest 26 of 28 steps that were searched afresh in both codes had the same sort of outcome, though in one a search found only a part of the path. Their r²SCAN+rVV10 barriers and other energies differed by a mean 0.018 eV (under 2%), and by at most 0.05 eV but for two reaction energies (0.13 and 0.28 eV), whose searches probably found different products. The other 2 weren't compared. RPBE has no dispersion term, so can put a state that dispersion binds, as it does a large adsorbed molecule, far too high. The methods' agreement is therefore also counted without it."], "members": [{"member": "to *Si (a back bond)", "note": "Its own record lists a doubt. A search for the etchant's first reaction there has a record of its own.", "r²SCAN+rVV10": -7.36, "HSE06-D3(BJ)": -7.04, "rev-vdW-DF2": -6.9, "RPBE": -6.25}, {"member": "to *SiF (a dimer bond)", "note": "Its own record lists a doubt. A search for the etchant's first reaction there has a record of its own.", "r²SCAN+rVV10": -8.64, "HSE06-D3(BJ)": -8.34, "rev-vdW-DF2": -8.09, "RPBE": -7.43}], "agreement": {"margin": 0.03, "all methods but RPBE": {"on_each_member's_sign": {"agree": 2, "disagree": 0}, "on_each_pair's_order": {"agree": 1, "disagree": 0}}, "all methods": {"on_each_member's_sign": {"agree": 2, "disagree": 0}, "on_each_pair's_order": {"agree": 1, "disagree": 0}}, "HSE06-D3(BJ) against r²SCAN+rVV10": {"on_each_member's_sign": {"agree": 2, "disagree": 0}, "on_each_pair's_order": {"agree": 1, "disagree": 0}, "mean_difference": 0.31, "mean_absolute_difference_as_percent_of_the_mean_size": 3.9, "mean_absolute_difference_in_changes_between_members_as_percent_of_their_mean_size": 1.6}, "rev-vdW-DF2 against r²SCAN+rVV10": {"on_each_member's_sign": {"agree": 2, "disagree": 0}, "on_each_pair's_order": {"agree": 1, "disagree": 0}, "mean_difference": 0.505, "mean_absolute_difference_as_percent_of_the_mean_size": 6.3, "mean_absolute_difference_in_changes_between_members_as_percent_of_their_mean_size": 7.0}, "RPBE against r²SCAN+rVV10": {"on_each_member's_sign": {"agree": 2, "disagree": 0}, "on_each_pair's_order": {"agree": 1, "disagree": 0}, "mean_difference": 1.16, "mean_absolute_difference_as_percent_of_the_mean_size": 14.5, "mean_absolute_difference_in_changes_between_members_as_percent_of_their_mean_size": 7.8}}}]}